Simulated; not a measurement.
{"formula": "NiAu3", "space_group": "I4/mmm", "property": "Mössbauer parameters", "of": {"nucleus": "197Au"}, "method": {"name": "r²SCAN", "program": "dft", "known_error": "Those of linear gold(I) were 11 to 38% too small, and those of square-planar gold(III) up to 1.9 mm/s off, most of all where the measured one is near zero. These runs use the DFT code's usual PAW data, as the ground state did."}, "notes": ["The hyperfine field rests on the calculated magnetic order, leaves out its orbital and dipolar parts, which can be as large, and isn't given as a value. It has hardly been tested at this nucleus, and may be several times off.", "Spin–orbit coupling is left out, which can move the gradients at and beside Au. In our tests it moved some heavy elements' by next to nothing, and Bi's in Bi₂Se₃ by over half.", "The gradients are those of the magnetic state, whose order, uneven filling of the orbitals or slight distortion can give a site a gradient or an asymmetry that the structure's symmetry forbids."], "caution": "Some of these results are doubtful; see the notes after them.", "values": {"sites": {"Au1": {"isomer_shift_mm_per_s": null, "quadrupole_splitting_mm_per_s": -0.26, "Vzz_1e21_V_per_m2": -2.48, "asymmetry": 0.06, "Vzz_axis": "along c", "contact_hyperfine_field_T": null}, "Au2": {"isomer_shift_mm_per_s": null, "quadrupole_splitting_mm_per_s": -0.08, "Vzz_1e21_V_per_m2": -0.75, "asymmetry": 0.64, "Vzz_axis": "at right angles to c (towards a neighbouring Au)", "contact_hyperfine_field_T": null}}}, "structure": {"cell": {"a": 4.009, "c": 7.885}, "sites": [["Ni", "2a", 0, 0, 0], ["Au", "2b", 0, 0, 0.5], ["Au", "4d", 0, 0.5, 0.25]], "relaxed_in": "r²SCAN", "starting_structure": "a calculated one from the Open Quantum Materials Database"}, "ground_state": {"method": "r²SCAN", "program": "dft", "energy_above_hull_meV_per_atom": 99, "magnetic_order": "antiferromagnetic"}, "notes_on_the_results": {"notes": ["The parameters are for atoms at rest. Velocities are for the γ ray of 77.3 keV. The splitting has the sign of eQVzz, for the ground level's tabulated quadrupole moment Q of +547 mb (Stone, IAEA, INDC(NDS)-0833, 2021). A site's number counts its element's sites in the structure's order.", "At Au1 the isomer shift comes out as +0.24 mm/s.", "At Au1 the calculation gives a contact hyperfine field of size 20.4 T.", "At Au2 the isomer shift comes out as +0.36 mm/s.", "At Au2, a coarser mesh of k-points changes the quadrupole splitting by 0.02 mm/s.", "At Au2 the calculation gives a contact hyperfine field of zero.", "By Löwdin's projections in the DFT code, Au1's d orbitals hold 9.75 electrons, and dxy + dx²−y² − (dxz + dyz)/2 − dz² is +0.01, with z along the axis of Vzz; Au2's d orbitals hold 9.74 electrons, and dxy + dx²−y² − (dxz + dyz)/2 − dz² is 0.00, with z along the axis of Vzz. These counts move charge from anions to cations, so they compare only between sites with like neighbours, and to about 0.03 electron. A positive imbalance makes Vzz more positive, but uneven p orbitals, which aren't counted, often outweigh it.", "The isomer shift is against a source in Pt, from the density at the nucleus by a straight line that is fitted to the measured shifts of 12 sites. It misses those by nearly a fifth of their range, so the shift isn't given as a value.", "The remaining notes are on the crystal's structure and ground state.", "Another structure of this formula, one from Alexandria in space group P4/mmm, lies 45 meV per atom below the crystal.", "Only some starts reach its moments, and DFT often gives such a metal moments that the real one lacks, so this one's may not be real."]}, "run_times": {"this_property": ["r²SCAN single point with electric field gradients (8 atoms, 3,564 k-points, spin-polarised): 75 s on 16 vCPUs (Intel Xeon).", "r²SCAN single point with electric field gradients on a coarser k-mesh as a check, 2 runs (8 atoms, 1,452 k-points, spin-polarised): 62 s to 2.2 min each on 16 vCPUs (Intel Xeon).", "r²SCAN search for the lowest filling of the orbitals with electric field gradients on a coarser k-mesh as a check (8 atoms, 1,452 k-points, spin-polarised): 71 s on 16 vCPUs (Intel Xeon).", "r²SCAN single point, 2 runs (8 atoms, 1,728 k-points, spin-polarised): 3.2 to 3.6 min each on 16 vCPUs (Intel Xeon).", "Together these used 3.3 vCPU-hours."]}}